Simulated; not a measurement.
{"conductor": "VSi2 (C40)", "space_group": "P6_222 (180)", "shape": "a free-standing (10-11) film with both faces ending in Si that, as cut, lies 0.60 Å above the next layer, of Si", "atoms_in_the_bare_cut's_repeat": "V9Si20", "nominal_thickness_nm_at_r²SCAN's_lattice": 1.07, "series": ["The (10-11) films of VSi2 (C40) with both faces ending in Si that, as cut, lies 0.60 Å above the next layer, of Si", "Conductors' bare films of about 1.15 nm in thickness"], "about": "The ballistic conductance counts the channels that are open along the current, with the atoms at rest. It's the most that this perfect periodic structure could pass, with ideal contacts, and isn't a resistivity: a real line conducts far less once it's longer than a mean free path, and roughness can scatter its surface's states most.", "method": "Plane-wave PAW DFT in VASP, in r²SCAN, PBEsol and RPBE, at 450 eV, with the datasets Si and V_pv, about 15 Å of vacuum and no dipole correction. The structure is r²SCAN's, and in PBEsol and RPBE it's scaled evenly to that method's own bulk volume, without being relaxed again. The self-consistent run, which gives the work function, has a Gaussian smearing of 0.06 eV, and k-points that span 60 Å or more. In its fixed potential we took the bands and their slopes at 80 k-points in r²SCAN. Our own script then continued each level linearly across its cell of that mesh, found the chemical potential at 300 K, and averaged the number of open channels over the electrons' energies. The bulk's values are calculated likewise, along the same direction. The nominal thickness is that of a layer that holds the conductor's atoms at the bulk's mean volume for an atom. The excess energy is at 0 K, over as much of the bulk crystal as its atoms make, with the rest as diamond Si. That is a lower bound, as the conductor may form a richer compound before it can stand beside that element. 1 fΩ m² is 10⁻¹⁵ Ω m², and one quantum is 77.5 µS.", "structure_found_by": "It's a flat cut through the crystal. It keeps r²SCAN's bulk lattice along its plane, in the shortest repeat. PBEsol relaxed all its atoms, both as cut and from a shaken start with no symmetry. The shaken one ended no lower, to within 9 meV, so r²SCAN then relaxed the other. Longer repeats and other packings weren't searched, so it needn't be the lowest form, and a real film might reconstruct or break up. r²SCAN's relaxation has 0.1 eV of smearing, and k-points that span 40 Å or more. With those it also tried a start with parallel moments and one with mixed signs. The cell is 0.003 eV lower with moments, so it was relaxed again with them, and the other methods start from those. Each method's final run also started from larger moments, whose state is taken, with no further relaxation, if it's over 3 meV lower. Another magnetic order may be lower still.", "tests": "Our sums gave free electrons' exact conductance within 1% in one, two and three dimensions, but they can miscount at a node or a small gap, usually upwards, unless the mesh there is very fine. Several metals' bulk conductances are within about 1% of those that a second code, our DFT code, gave by another method, and CoSi's and CuAl2's within 3%. A finer mesh moved most tested bulks' by at most about 1%. In seven films, of Cu, Ru, Mo, NiAl, MoP, CoSi and NbAs, a cutoff of 600 eV, 5 Å more vacuum, denser k-points or a finer mesh for the bands moved r²SCAN's conductance by at most 1.1%, its excess energy by 0.4% and its work function by 0.03 eV (0.7%). ", "lab_check": "The conductance hasn't been checked against measurements. The work functions missed our check, on 24 clean faces of ten elements, in films of 1.5 nm or more, against Derry, Kern and Worth's recommended values (as arXiv:1902.07811 quotes them). On average r²SCAN's were 0.28 eV (5.9%) off, PBEsol's 0.20 eV (4.2%) and RPBE's 0.41 eV (8.7%), mostly too low, where our mark was 5%. Their changes between faces were 38 to 43% off, against a mark of 35%, though about 89% had the right sign.", "doubts": ["Some of these results are doubtful; see the notes after them."], "results": {"r²SCAN": {"ballistic_conductance_along": {"[1-210]": {"in_quanta_of_2e2_over_h_per_nm_of_width": 3.15, "per_area_of_the_cross_section_per_fOhm_m2": 0.227, "the_bulk's_per_fOhm_m2": 0.408, "over_the_bulk's": 0.557, "quanta_with_the_chemical_potential_shifted_by_eV": {"-0.2": 4.5, "-0.1": 3.92, "+0.1": 2.56, "+0.2": 2.43}, "percent_in_the_up_spin": 44, "conductivity_over_the_bulk's_if_all_states_had_one_lifetime": 0.372}, "[11-2-3]": {"in_quanta_of_2e2_over_h_per_nm_of_width": 3.29, "per_area_of_the_cross_section_per_fOhm_m2": 0.237, "the_bulk's_per_fOhm_m2": 0.439, "over_the_bulk's": 0.54, "quanta_with_the_chemical_potential_shifted_by_eV": {"-0.2": 3.36, "-0.1": 3.74, "+0.1": 3.04, "+0.2": 3.42}, "percent_in_the_up_spin": 44, "conductivity_over_the_bulk's_if_all_states_had_one_lifetime": 0.272}}, "density_of_states_at_the_chemical_potential_per_eV_and_atom_of_the_conductor": 0.531, "the_bulk's_density_of_states": 0.635, "work_function_eV": 5.11, "excess_energy_eV_per_atom": 0.32, "excess_energy_per_nominal_surface_J_m2": 2.2, "moments_in_the_atoms'_spheres_muB": {"least": -0.01, "most": 0.3, "sum": 1.08}}, "PBEsol": {"lengths_scaled_by": 0.9987, "ballistic_conductance_along": {"[1-210]": {"in_quanta_of_2e2_over_h_per_nm_of_width": 3.71, "per_area_of_the_cross_section_per_fOhm_m2": 0.268, "the_bulk's_per_fOhm_m2": 0.43, "over_the_bulk's": 0.623, "quanta_with_the_chemical_potential_shifted_by_eV": {"-0.2": 4.32, "-0.1": 4.02, "+0.1": 1.94, "+0.2": 2.61}, "conductivity_over_the_bulk's_if_all_states_had_one_lifetime": 0.361}, "[11-2-3]": {"in_quanta_of_2e2_over_h_per_nm_of_width": 3.85, "per_area_of_the_cross_section_per_fOhm_m2": 0.278, "the_bulk's_per_fOhm_m2": 0.469, "over_the_bulk's": 0.593, "quanta_with_the_chemical_potential_shifted_by_eV": {"-0.2": 3.39, "-0.1": 3.92, "+0.1": 2.38, "+0.2": 3.73}, "conductivity_over_the_bulk's_if_all_states_had_one_lifetime": 0.303}}, "density_of_states_at_the_chemical_potential_per_eV_and_atom_of_the_conductor": 0.692, "the_bulk's_density_of_states": 0.719, "work_function_eV": 5.06, "excess_energy_eV_per_atom": 0.326, "excess_energy_per_nominal_surface_J_m2": 2.25, "moments_in_the_atoms'_spheres_muB": "none"}, "RPBE": {"lengths_scaled_by": 1.0118, "ballistic_conductance_along": {"[1-210]": {"in_quanta_of_2e2_over_h_per_nm_of_width": 3.58, "per_area_of_the_cross_section_per_fOhm_m2": 0.255, "the_bulk's_per_fOhm_m2": 0.417, "over_the_bulk's": 0.612, "quanta_with_the_chemical_potential_shifted_by_eV": {"-0.2": 4.41, "-0.1": 3.93, "+0.1": 1.96, "+0.2": 2.66}, "conductivity_over_the_bulk's_if_all_states_had_one_lifetime": 0.363}, "[11-2-3]": {"in_quanta_of_2e2_over_h_per_nm_of_width": 3.86, "per_area_of_the_cross_section_per_fOhm_m2": 0.275, "the_bulk's_per_fOhm_m2": 0.448, "over_the_bulk's": 0.615, "quanta_with_the_chemical_potential_shifted_by_eV": {"-0.2": 3.42, "-0.1": 3.91, "+0.1": 2.44, "+0.2": 3.84}, "conductivity_over_the_bulk's_if_all_states_had_one_lifetime": 0.309}}, "density_of_states_at_the_chemical_potential_per_eV_and_atom_of_the_conductor": 0.699, "the_bulk's_density_of_states": 0.732, "work_function_eV": 4.93, "excess_energy_eV_per_atom": 0.278, "excess_energy_per_nominal_surface_J_m2": 1.87, "moments_in_the_atoms'_spheres_muB": "none"}}, "agreement_on_the_conductance_per_area": {"[1-210]": {"range_across_methods_as_percent_of_their_mean": 16, "it_is": "below the bulk's in every method"}, "[11-2-3]": {"range_across_methods_as_percent_of_their_mean": 16, "it_is": "below the bulk's in every method"}}, "inside_the_film": {"about": "In r²SCAN. The shares of the conductance along [1-210] weigh each state by its projections on the atoms' spheres, which favour d orbitals.", "layers": 23, "spacings_of_the_top_layers_in_the_bulk_and_here_A": [[0.028, 0.039], [0.57, 0.579], [0.521, 0.476]], "percent_of_the_conductance_by_layer_from_the_top": [["Si", 1.0], ["Si", 1.8], ["Si", 1.6], ["VSi", 10.3], ["V", 8.9], ["VSi", 11.0], ["Si", 0.4], ["Si", 0.5], ["Si", 0.5], ["Si", 0.4], ["VSi", 9.8], ["V", 7.8], ["VSi", 9.8], ["Si", 0.4], ["Si", 0.5], ["Si", 0.5], ["Si", 0.4], ["VSi", 11.0], ["V", 8.9], ["VSi", 10.3], ["Si", 1.6], ["Si", 1.8], ["Si", 1.0]]}, "structure_in_r²SCAN": {"repeat_A": [[4.5326, 0.0, 0.0], [2.2663, 7.4414, 0.0]], "currents'_directions": {"[1-210]": [1.0, 0.0, 0.0], "[11-2-3]": [0.291, -0.957, 0.0]}, "atoms_A": [["Si", 1.15, 6.407, 7.492], ["Si", 1.171, 8.816, 7.531], ["Si", 2.353, 3.663, 8.11], ["Si", 3.382, 8.239, 8.532], ["V", 3.41, 5.833, 8.641], ["V", 0.016, 2.934, 9.167], ["V", 1.105, 7.606, 9.805], ["Si", 1.117, 5.13, 9.665], ["Si", 4.51, 9.734, 10.21], ["Si", 3.347, 4.43, 10.788], ["Si", 3.345, 6.902, 10.847], ["Si", 2.261, 9.031, 11.414], ["Si", 1.142, 6.192, 11.93], ["V", 1.123, 3.72, 11.928], ["V", 4.534, 8.337, 12.5], ["V", 3.39, 5.512, 13.072], ["Si", -1.124, 3.04, 13.07], ["Si", 2.261, 7.642, 13.586], ["Si", 3.345, 9.771, 14.153], ["Si", 1.081, 4.802, 14.212], ["Si", 4.51, 6.94, 14.79], ["Si", 3.383, 4.102, 15.335], ["V", 1.105, 9.067, 15.195], ["V", 2.282, 6.298, 15.833], ["V", 1.144, 3.399, 16.359], ["Si", 3.382, 8.434, 16.468], ["Si", 0.087, 5.569, 16.89], ["Si", 1.171, 7.857, 17.469], ["Si", -1.116, 2.825, 17.508]], "their_moments_muB": [-0.01, 0.01, 0.0, 0.0, 0.22, -0.01, 0.02, 0.0, 0.0, 0.0, 0.0, 0.0, 0.0, 0.06, 0.06, 0.06, 0.0, 0.0, 0.0, 0.0, 0.0, 0.0, 0.02, -0.01, 0.22, 0.0, 0.0, 0.01, -0.01]}, "notes_on_the_results": {"doubts": ["It has moments in r²SCAN, unlike the bulk in these runs. r²SCAN tends to overestimate a metal's moments, so they may be too large or spurious.", "The methods differ by over half on the largest moment, which is part of their spread."]}, "run_times": ["r²SCAN relaxation of a bulk crystal, in VASP, 4 runs (2 to 9 atoms): 14 to 182 s each on 16 vCPUs (AMD EPYC, Intel Xeon).", "r²SCAN bands of a bulk crystal, in VASP (9 atoms): 498 s on 32 vCPUs (AMD EPYC).", "PBEsol relaxation of a bulk crystal, in VASP, 4 runs (2 to 9 atoms): 5 to 96 s each on 16 vCPUs (AMD EPYC, Intel Xeon).", "PBEsol bands of a bulk crystal, in VASP (9 atoms): 171 s on 32 vCPUs (AMD EPYC).", "RPBE relaxation of a bulk crystal, in VASP, 4 runs (2 to 9 atoms): 10 to 122 s each on 16 vCPUs (AMD EPYC, Intel Xeon).", "RPBE bands of a bulk crystal, in VASP (9 atoms): 220 s on 32 vCPUs (AMD EPYC).", "PBEsol relaxation of a film, in VASP, 2 runs (29 atoms): 698 to 1,554 s each on 32 vCPUs (AMD EPYC, Intel Xeon).", "r²SCAN relaxation of a film, in VASP, 2 runs (29 atoms): 1,327 to 2,255 s each on 32 vCPUs (AMD EPYC, Intel Xeon).", "r²SCAN single point of a film, in VASP, 3 runs (29 atoms): 1,197 to 1,999 s each on 32 vCPUs (AMD EPYC).", "r²SCAN bands of a film, in VASP (29 atoms): 6,882 s on 32 vCPUs (AMD EPYC).", "r²SCAN single point of a bulk crystal, in VASP, 2 runs (2 to 9 atoms): 27 to 3,686 s each on 16 vCPUs (AMD EPYC, Intel Xeon).", "PBEsol bands of a film, in VASP (29 atoms): 2,763 s on 32 vCPUs (Intel Xeon).", "PBEsol single point of a film, in VASP (29 atoms): 1,232 s on 32 vCPUs (AMD EPYC).", "PBEsol single point of a bulk crystal, in VASP, 2 runs (2 to 9 atoms): 9 to 938 s each on 16 vCPUs (AMD EPYC, Intel Xeon).", "RPBE bands of a film, in VASP (29 atoms): 1,709 s on 32 vCPUs (AMD EPYC).", "RPBE single point of a film, in VASP (29 atoms): 1,135 s on 32 vCPUs (AMD EPYC).", "RPBE single point of a bulk crystal, in VASP, 2 runs (2 to 9 atoms): 9 to 2,083 s each on 16 vCPUs (AMD EPYC, Intel Xeon)."]}